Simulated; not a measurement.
{"formula": "NbMn2", "space_group": "Fd-3m", "property": "plasma frequency and Fermi velocity", "method": {"name": "r²SCAN", "program": "The DFT code and BoltzTraP2 26.3.1", "known_error": "In our tests on 28 metals, its plasma frequencies missed the measured ones by 13% in the median and were mostly too high, most of all in the magnets Fe and FeSn, at 1.7 and 2.6 times the measured."}, "notes": ["BoltzTraP2 interpolated the bands from 735 irreducible k-points. The sums over the Fermi surface are at 300 K, without spin–orbit coupling, averaged over magnetic domains. The plasma frequency is Drude's, unscreened. All electrons are taken to have one mean free path λ, which isn't calculated. Correlations that make electrons heavier are left out.", "These are the figures of the magnetic order that is given, and can change much with that order.", "The remaining notes are on the crystal's structure and ground state.", "r²SCAN can give a metal moments that are too large, or that the real one lacks, and can choose the wrong order."], "caution": "The crystal's structure or ground state is in some doubt; see the notes after the results.", "structure": {"origin_choice": 2, "cell": {"a": 7.064}, "sites": [["Nb", "8a", 0.125, 0.125, 0.125], ["Mn", "16d", 0.5, 0.5, 0.5]], "relaxed_in": "r²SCAN", "starting_structure": "a calculated one from the Open Quantum Materials Database"}, "values": {"plasma_frequency_eV": 1.69, "rms_fermi_velocity_1e5_m_per_s": 1.25, "resistivity_times_mean_free_path_1e-16_ohm_m2": 26.5}, "ground_state": {"method": "r²SCAN", "program": "dft", "energy_above_hull_meV_per_atom": 55, "magnetic_order": "antiferromagnetic"}, "notes_on_the_results": {"notes": ["On their own k-mesh, these sums have 1.02 states per eV and atom at the Fermi level.", "The remaining notes are on the crystal's structure and ground state.", "The crystal lies 55 meV per atom above another structure of this formula, one from the Materials Project in space group P6_3/mmc.", "In its magnetic order, a distortion shifts atoms by up to 0.05 Å, which is averaged out in the structure that is given."]}, "run_times": {"this_property": ["r²SCAN single point with band energies, 8 runs (12 atoms, 500 k-points, spin-polarised): from 25 s (bands at 54 k-points) to 66 s (bands at 320 k-points) on 16 vCPUs (AMD EPYC), summing to 6.7 min.", "BoltzTraP2, band interpolation and Boltzmann transport, 4 runs (12 atoms, 22 bands): from 5 s (54 irreducible k-points) to 10 s (735 irreducible k-points) on 4 vCPUs (AMD EPYC), summing to 29 s.", "Together these used 1.8 vCPU-hours."]}}